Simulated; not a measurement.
{"material": "amorphous C₇₀H₃₀ at 1.951 g/cm³", "nominal_atomic_percent": {"C": 70.0, "H": 30.0}, "how_its_cells_were_made": "Learned potentials (NEPs) cooled 6 melts of about 127 atoms (starting temperature 4000 K) at 35 K/ps, at the stated density. Of several coolings of each, the amorphous one of lowest energy was annealed by the learned potential PET-MAD. The amorphous ones were 3 from NEP89. VASP, in r²SCAN+rVV10 without spin, then relaxed each glass's atoms at 0 K. Springs hindered gas molecules from forming while it was hot. The density is an input. So fast a quench leaves far more dangling bonds than a real film has, and the composition may really crystallise or unmix.", "cell": "Number 1 of 3. One cell's values scatter about the glass's.", "atoms_in_the_cell": {"C": 89, "H": 38}, "structure": {"method": "A learned potential's quench, last relaxed in r²SCAN+rVV10 by our DFT code.", "cubic_cell_side_angstrom": 9.804, "positions_angstrom": {"C": [[4.08, 3.65, 8.92], [4.96, 2.49, 9.17], [6.34, 6.45, 7.09], [0.05, 5.2, 8.29], [2.72, 0.76, 3.74], [7.56, 9.17, 8.21], [3.77, 6.58, 1.47], [6.37, 2.83, 8.98], [6.5, 8.76, 0.43], [7.62, 6.69, 6.36], [8.23, 3.35, 3.71], [8.62, 3.71, 6.17], [0.2, 4.22, 6.07], [0.49, 6.04, 9.32], [3.89, 3.73, 5.33], [8.66, 8.07, 3.16], [6.43, 1.26, 1.29], [9.63, 6.03, 0.76], [5.16, 1.08, 1.96], [3.5, 3.39, 7.63], [4.54, 6.78, 3.79], [4.09, 0.81, 1.04], [6.47, 8.34, 8.81], [1.34, 8.18, 0.42], [0.94, 3.51, 5.25], [7.39, 8.54, 3.68], [1.53, 7.1, 9.02], [7.92, 0.45, 9.13], [3.01, 6.62, 8.96], [6.33, 8.51, 2.87], [0.01, 1.01, 7.62], [4.99, 8.53, 6.16], [1.35, 1.41, 4.08], [4.4, 6.04, 2.63], [1.12, 2.88, 4.13], [2.86, 1.63, 6.05], [0.77, 3.77, 2.91], [4.64, 4.03, 1.36], [9.01, 1.21, 8.89], [5.43, 7.11, 6.07], [0.84, 2.94, 1.63], [5.24, 6.37, 4.93], [1.43, 7.48, 7.46], [8.92, 0.45, 6.53], [7.9, 3.23, 5.07], [2.96, 0.02, 1.37], [8.32, 7.83, 6.29], [9.2, 4.33, 3.3], [0.61, 5.28, 6.97], [1.31, 7.63, 1.86], [7.27, 2.68, 2.94], [3.04, 2.04, 7.39], [2.18, 9.38, 0.3], [1.03, 9.72, 7.97], [3.84, 1.65, 3.93], [1.58, 6.63, 5.05], [1.5, 8.74, 6.93], [1.28, 6.4, 6.53], [6.66, 2.52, 5.21], [2.08, 0.64, 5.18], [6.4, 6.87, 8.54], [8.76, 4.3, 8.51], [6.35, 7.98, 1.51], [0.31, 6.73, 1.94], [4.14, 1.39, 9.53], [5.07, 1.59, 3.28], [6.28, 2.13, 3.85], [8.71, 5.58, 3.56], [8.09, 3.64, 7.43], [2.59, 9.49, 2.75], [1.82, 8.38, 3.05], [6.96, 0.34, 0.44], [1.72, 9.04, 5.51], [3.05, 1.23, 8.61], [3.55, 5.89, 0.31], [8.49, 5.23, 0.88], [7.21, 3.23, 0.28], [3.6, 2.39, 5.11], [2.13, 0.26, 8.89], [3.72, 4.27, 6.56], [9.18, 6.81, 3.04], [1.64, 8.06, 4.53], [4.9, 4.73, 2.49], [8.17, 4.26, 9.77], [6.83, 2.99, 7.63], [6.18, 2.38, 6.52], [4.03, 4.55, 0.19], [7.07, 2.55, 1.5], [8.19, 9.04, 7.02]], "H": [[5.72, 5.4, 4.92], [3.11, 6.0, 8.08], [1.51, 4.57, 2.84], [5.46, 4.26, 3.27], [7.94, 5.88, 5.73], [0.36, 9.08, 8.53], [5.85, 9.18, 6.36], [0.54, 0.86, 3.61], [3.94, 5.31, 6.73], [5.31, 1.77, 6.73], [8.18, 1.19, 6.25], [9.38, 1.92, 9.61], [6.14, 5.38, 7.06], [9.13, 7.84, 5.57], [3.6, 7.53, 8.78], [1.82, 2.46, 1.57], [5.43, 9.0, 3.2], [4.16, 4.33, 4.49], [4.26, 8.69, 6.96], [2.58, 6.2, 4.84], [0.47, 1.95, 7.3], [6.22, 6.92, 1.35], [7.32, 9.08, 4.62], [7.29, 6.4, 8.97], [0.08, 2.16, 1.64], [0.91, 6.01, 4.48], [7.82, 5.33, 1.71], [4.89, 3.0, 1.36], [3.58, 7.64, 1.47], [4.02, 7.73, 3.82], [0.29, 8.5, 0.3], [5.53, 8.8, 8.44], [9.18, 8.83, 2.58], [9.48, 0.22, 5.63], [4.53, 8.87, 5.24], [5.55, 6.45, 9.08], [7.7, 5.59, 3.96], [0.72, 3.56, 0.75]]}}, "density": {"method": "It's an input.", "g_per_cm3": 1.95}, "pressure": {"method": "The static pressure at that density, in r²SCAN+rVV10 by our DFT code.", "known_error": "It was within 1.5 GPa of VASP's in 19 films. It depends on the quench, and isn't a prediction of a deposited film's stress.", "gpa": 4.8}, "thermal_conductivity": {"method": "Calculated by the harmonic theory of Allen and Feldman, in r²SCAN+rVV10 without spin, by our plane-wave PAW DFT code. That relaxed the cell's atoms again at its volume, to 0.003 eV/Å, and found its force constants by perturbation theory, at 500 eV and the k-point (¼, ¼, ¼). They were interpolated to 4×4×4 wavevectors. The long-ranged forces of the Born charges are left out in this cell, and the levels there are smeared by 0.05 eV. A mode's diffusivity sums its couplings to the others by the heat flux, and we gave that sum's delta function a Gaussian's standard deviation of 2.6 meV, which is four spacings of the lower half of the modes. The modes have Bose–Einstein statistics, and the structure is frozen at every temperature. Anharmonicity, the long free paths of sound waves, any electrons' heat and a film's interfaces are left out.", "known_error": "It failed its check, and can read far too low. For 17 films of silicon nitride, silicon and carbon at room temperature, it gave a median 0.7 of the measured value, and 0.4 to 1.0 for eight in ten. It told them apart no better than one constant does. Hydrogenated silicon came out at a third of the measured value, and a bulk diamond-like carbon at under a tenth. Three carbon films read 0.8 to 1.5 at room temperature, and 0.4 to 0.9 at 100 K.", "at_300_k_w_per_m_k": 1.36, "along_x_y_and_z_at_300_k_w_per_m_k": [0.992, 1.11, 1.99], "by_temperature_w_per_m_k": {"100 K": 0.422, "150 K": 0.698, "200 K": 0.952, "250 K": 1.17, "300 K": 1.36, "400 K": 1.65, "500 K": 1.85, "600 K": 1.99}, "notes_on_the_results": {"cautions": ["Its response to a field was very uneven, or off by over 10% by the program's estimate, so it was run again without the field."]}}, "notes_on_the_results": {"remarks": ["3 of the 6 melts ended with crystallites or stacked layers, and are left out."]}, "run_times": ["r²SCAN+rVV10 relaxation, perturbation theory with a field and Allen–Feldman sums in our DFT code (127 atoms): 698 s on 16 vCPUs (AMD EPYC).", "r²SCAN+rVV10 relaxation, perturbation theory and Allen–Feldman sums in our DFT code (127 atoms): 521 s on 16 vCPUs (Intel Xeon)."]}